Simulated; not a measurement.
{"formula": "Zr3Co8Zn", "space_group": "R3m", "property": "electric field gradients and quadrupole couplings", "method": {"name": "r²SCAN", "program": "dft", "known_error": "In our tests on 74 crystals, none a known magnet or with a U, 83 quadrupole couplings lay typically 10% from the measured ones, but small ones can be far off, and in four salts with nearly degenerate d orbitals Fe's Mössbauer splittings were mostly 1.6 to 3 times too large."}, "notes": ["The gradients are for atoms at rest. Vzz is the tensor's principal value of largest size. A coupling is the size of eQVzz/h, for the isotope's tabulated quadrupole moment Q (Stone, IAEA, INDC(NDS)-0833, 2021). A site's number counts its element's sites in the structure's order.", "The gradients are those of the magnetic state, whose order, uneven filling of the orbitals or slight distortion can give a site a gradient or an asymmetry that the structure's symmetry forbids. Where it makes a site's atoms differ, the largest is given. An NQR line leaves out the hyperfine field of that order, which would split it.", "The remaining notes are on the crystal's structure and ground state.", "r²SCAN puts the magnetic metals Cr, Fe and Co too low in energy beside many of their compounds, so one that has been made can seem unstable, most of all where that element is among its competing phases.", "r²SCAN can give a metal moments that are too large, or that the real one lacks, and can choose the wrong order."], "caution": "Some of these results are doubtful; see the notes after them.", "structure": {"cell": {"a": 4.848, "c": 23.811}, "sites": [["Zr", "3a", 0, 0, 0], ["Zr", "3a", 0, 0, 0.1283], ["Zr", "3a", 0, 0, 0.5125], ["Co", "3a", 0, 0, 0.3176], ["Co", "3a", 0, 0, 0.8174], ["Co", "9b", 0.1664, 0.8336, 0.4002], ["Co", "9b", 0.1657, 0.8343, 0.9011], ["Zn", "3a", 0, 0, 0.6336]], "relaxed_in": "r²SCAN", "starting_structure": "a calculated one from the Open Quantum Materials Database"}, "values": {"sites": {"Zr1": {"Vzz_1e21_V_per_m2": -0.33, "asymmetry": 0.0, "isotope": "91Zr", "quadrupole_coupling_size_MHz": 1.38, "highest_NQR_line_MHz": 0.415}, "Zr2": {"Vzz_1e21_V_per_m2": -0.84, "asymmetry": 0.0, "isotope": "91Zr", "quadrupole_coupling_size_MHz": 3.56, "highest_NQR_line_MHz": 1.07}, "Zr3": {"Vzz_1e21_V_per_m2": 1.78, "asymmetry": 0.0, "isotope": "91Zr", "quadrupole_coupling_size_MHz": 7.57, "highest_NQR_line_MHz": 2.27}, "Co1": {"Vzz_1e21_V_per_m2": -4.24, "asymmetry": 0.0, "Vzz_axis": "along c", "isotope": "59Co", "quadrupole_coupling_size_MHz": 43.0, "highest_NQR_line_MHz": 9.22}, "Co2": {"Vzz_1e21_V_per_m2": -3.75, "asymmetry": 0.0, "Vzz_axis": "along c", "isotope": "59Co", "quadrupole_coupling_size_MHz": 38.1, "highest_NQR_line_MHz": 8.16}, "Co3": {"Vzz_1e21_V_per_m2": 3.98, "asymmetry": 0.96, "Vzz_axis": "at 60° to its shortest bond (to Co)", "isotope": "59Co", "quadrupole_coupling_size_MHz": 40.4, "highest_NQR_line_MHz": 7.8}, "Co4": {"Vzz_1e21_V_per_m2": -5.4, "asymmetry": 0.3, "Vzz_axis": "at 31° to its shortest bond (to Co)", "isotope": "59Co", "quadrupole_coupling_size_MHz": 54.9, "highest_NQR_line_MHz": 11.7}, "Zn": {"Vzz_1e21_V_per_m2": -0.26, "asymmetry": 0.0, "isotope": "67Zn", "quadrupole_coupling_size_MHz": 0.776, "highest_NQR_line_MHz": 0.233}}}, "ground_state": {"method": "r²SCAN", "program": "dft", "energy_above_hull_meV_per_atom": 29, "magnetic_order": "ferromagnetic"}, "notes_on_the_results": {"notes": ["By Löwdin's projections, Co1's d orbitals hold 7.83 electrons, and dxy + dx²−y² − (dxz + dyz)/2 − dz² is +0.05, with z along the axis of Vzz; Co3's d orbitals hold 7.80 electrons, and dxy + dx²−y² − (dxz + dyz)/2 − dz² is +0.04, with z along the axis of Vzz; Co4's d orbitals hold 7.82 electrons, and dxy + dx²−y² − (dxz + dyz)/2 − dz² is +0.01, with z along the axis of Vzz. These counts move charge from anions to cations, so they compare only between sites with like neighbours, and to about 0.03 electron. A positive imbalance makes Vzz more positive, but uneven p orbitals, which aren't counted, often outweigh it.", "At Zr1, Zr2, Zr3 and Zn, a coarser mesh of k-points may change the gradient by up to a quarter, or by 0.04 × 10²¹ V/m² where it is small.", "Where the asymmetry is near 1, Vzz's sign and axis say little."]}, "run_times": {"this_property": ["r²SCAN single point with electric field gradients, 2 runs (12 atoms, spin-polarised): 57 s (500 k-points) and 1.9 min (1,323 k-points) on 16 vCPUs (AMD EPYC).", "r²SCAN single point (12 atoms, 784 k-points, spin-polarised): 94 s on 16 vCPUs (AMD EPYC).", "Together these used 70 vCPU-minutes."]}}